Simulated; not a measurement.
{"formula": "CaMnRuAs2", "space_group": "I-4m2", "property": "magnetic ground state among collinear orders", "method": {"name": "r²SCAN", "program": "dft", "known_error": "On metals of V to Ni other than oxides and halides in our tests, it told rightly whether a magnet has a net moment or is an antiferromagnet in 82 of 96, made strong magnets' net moments 14% too large on average, and gave moments to 13 of 22 that have no magnetic order. Its competing phases and elements may have used any of our builds. Put on one zero, their energies agreed within 0.13 meV per atom in nine of ten, but about one magnetic run in fifty ended in another state."}, "notes": ["The moments are spins alone, and a site's is that within a sphere whose radius is about 0.4 of its atom's shortest bond.", "Plain r²SCAN's moments in the antiferromagnetic metals that we tested were about right where the measured ones are large, but 1 to 2 μB too high where those are about 2 μB or less. Plain r²SCAN also gives moments, small or large, to many metals that have no magnetic order."], "caution": "Some of these results are doubtful; see the notes after them.", "values": {"magnetic_order": "antiferromagnetic", "kind_of_order_is_decided_in_this_method": true, "net_moment_μB_per_formula_unit": 0.0, "site_moments_μB": {"Mn": [3.43, -3.43], "Ru": [0.03, -0.03], "As": [0.06, -0.06, 0.0]}, "list_of_orders": [{"order": "the ground state's order (spins opposed in half of the Mn–Mn pairs at 3.92 Å and half at 6.69 Å)", "energy_meV_per_magnetic_atom": -39}, {"order": "parallel spins", "energy_meV_per_magnetic_atom": 0}, {"order": "spins opposed in none of the Mn–Mn pairs at 3.92 Å and all at 6.69 Å", "energy_meV_per_magnetic_atom": 10.1}, {"order": "spins opposed in all of the Mn–Mn pairs at 3.92 Å and half at 6.69 Å", "energy_meV_per_magnetic_atom": 75}]}, "structure": {"cell": {"a": 3.974, "c": 11.78}, "sites": [["Ca", "2a", 0, 0, 0], ["Mn", "2c", 0, 0.5, 0.25], ["Ru", "2d", 0, 0.5, 0.75], ["As", "4e", 0, 0, 0.3734]], "relaxed_in": "r²SCAN", "starting_structure": "a calculated one from the Alexandria database"}, "ground_state": {"method": "r²SCAN", "program": "dft", "energy_above_hull_meV_per_atom": 128}, "notes_on_the_results": {"notes": ["By their coarse meshes of k-points, the list's energies can be several meV off.", "Spins are opposed in half of the Mn–Mn pairs at 3.97 Å and in all at 5.62 Å. The spins form alternating (101) layers, 3.8 Å apart.", "This is the lowest state found from four collinear starts. The list's distances and energies, per Mn, are from rougher runs with fewer k-points, on the structure relaxed from parallel spins. With the two compared states relaxed and with the full k-points, this state lies 65 meV per Mn below parallel spins.", "In its magnetic order, a distortion strains the crystal by up to 0.3% and shifts atoms by up to 0.02 Å, which is averaged out in the structure that is given."]}}